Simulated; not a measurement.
{"material": "amorphous SiO₂/largely crystalline HfO₂ with an oxide layer of 50% Be and 50% V, at 10.9×10¹⁴ cations/cm²", "family": "thinner and thicker dipole layers between amorphous silica and largely crystalline hafnia", "design": {"dopant": "V", "codopant": "Be", "share": 50, "cations": 12}, "added_cations_1e14_per_cm2": {"Be": 5.44, "V": 5.44}, "method": "Learned potentials made this structure. NEP89 quenched the two films, and PET-MAD relaxed them, and then, with every mass set to 25 u, melted the middle of the stack at 5000 K, held it at 3200 K for 4.5 ps, cooled it to 1400 K in 9 ps and then to 100 K, and relaxed it. r²SCAN at 500 eV (PAW, Γ point, dipole correction) then relaxed it for up to 12 steps, towards 0.12 eV/Å. Atoms tagged 0 stayed where the potentials put them, and those tagged 2 moved as one body. The undoped stacks' and crystalline oxides' values were calculated beforehand in the DFT code, with the same PAW files. A threshold shift is the vacuum step of a blank, which is the same stack with a layer of HfO₂, less this stack's. The blank's layer has as many cations as this one. What HSE06 adds to the blank is taken from a blank with eight. No cell was tested for whether bonds still join the silica to the hafnia.", "check_against_measurements": "At this dose the method failed its check. With La, Al and Y, mean shifts from the blank were 0.37 V off, where predicting no shift gives 0.29, though the three came out in the measured order. From the stack with no layer, which wasn't the check's zero, they were 0.20 V off. The measured values were interpolated or scaled from other doses, and the other elements and quantities are unchecked at this one. No measured shift was compared for Be. No measured shift was compared for V.", "limits": "There is no silicon channel, gate metal or fixed charge, and the layer was put at the interface by hand. The potentials have no explicit long-range electrostatics. PET-MAD's energies favour large dipoles more than r²SCAN's do, so it probably exaggerates differences between layers. The slab's free faces can set its gap. The melt's height is fixed by an assumed volume for each oxide, which the added thickness mostly repeats.", "note": "This is one small glass. Its step scatters from glass to glass by 0.6 to 1.2 V, depending on the layer, so only the mean of many is a prediction. A state's shares are as the DFT code divides it among the atoms, and another division would give other shares.", "zero_of_the_shifts": "The blank only adds HfO₂ to HfO₂, which should shift nothing, yet its vacuum step lies 0.41 ± 0.05 V from that of the stack with no layer, for an unknown cause. So the zero of these shifts is unsure by about that much, and those from the blank were mostly more negative than the measured ones. This layer's mean shift is negative from the blank and positive from the stack with no layer, so the calculation doesn't show which way it moves a threshold.", "threshold_shift_of_all_cells_V": {"mean": -0.042, "standard_error": 0.078, "cells": 124, "mean_from_the_stack_with_no_layer": 0.357}, "r2SCAN": {"vacuum_step_hafnia_less_silica_eV": -1.05, "slab_gap_eV": 2.26, "highest_filled_state_shares": {"O": 0.95, "Si": 0.0, "Hf": 0.05, "Be": 0.0, "V": 0.0}, "lowest_empty_state_shares": {"O": 0.24, "Si": 0.0, "Hf": 0.02, "Be": 0.01, "V": 0.73}, "threshold_shift_V": -0.387, "largest_force_left_eV_per_angstrom": 0.092, "dopants": {"Be": {"effective_coordination_number": 3.56, "oxygen_bond_angstrom": 1.587, "share_of_its_oxygens_on_Si": 0.15, "share_of_its_oxygens_on_Hf": 0.45}, "V": {"effective_coordination_number": 3.77, "oxygen_bond_angstrom": 1.705, "share_of_its_oxygens_on_Si": 0.22, "share_of_its_oxygens_on_Hf": 0.39}}, "Si_O_Si_bridges": 44, "oxygens_on_one_Si": 8, "O_O_bonds": 0}, "structure_from_the_learned_potentials": {"cell_angstrom": [10.5, 10.5, 30.0], "elements": "O O O O Si O Si O O O O O Si O O Si Si Si O Si Si O O O Si O Si O O Si O O O Si O O O O O Si Si O O Si O O O O O Si Si O O O O O O Si Si O Si O O O Si Si O O Si O O Si O Hf Hf O O O O O O O O O O O O Hf O O Hf Hf O O O Hf Hf O O Hf O Hf Hf O Hf Hf Hf Hf O O Hf O Hf O O O O O O O O O O Hf O O O O Hf Hf Hf Hf O O O O Hf O Hf O O Hf O O O O O Be O O O Be Be O V Be O V O V O O Be O Be O O V O V O V O O O O O", "tags": "010011110010000101000110111100010010000011101100100010111111000110101101212112222211122112221222111211121121112222121111211121222112122222212111111111111111111111111111111111111", "positions_angstrom": [[7.958, 3.794, 7.732], [6.201, 8.671, 10.15], [5.118, 6.359, 5.432], [9.864, 5.05, 6.181], [2.936, 9.571, 9.728], [0.855, 2.745, 9.856], [3.34, 4.35, 11.15], [7.465, 9.809, 12.153], [9.252, 0.925, 7.883], [0.346, 1.408, 5.75], [4.688, 3.714, 11.72], [6.62, 9.999, 7.746], [1.799, 3.466, 8.694], [5.679, 4.941, 7.52], [5.818, 0.955, 5.573], [10.376, 7.259, 12.204], [1.825, 1.175, 6.428], [6.271, 8.759, 11.788], [1.164, 7.209, 6.639], [4.845, 2.131, 6.123], [5.746, 4.946, 5.888], [6.39, 3.667, 9.765], [6.475, 1.932, 11.695], [1.703, 10.051, 6.433], [1.03, 1.258, 10.52], [5.006, 9.315, 12.545], [7.734, 6.134, 11.717], [7.175, 4.626, 11.965], [5.318, 7.782, 7.761], [0.31, 5.913, 7.213], [3.46, 8.271, 6.087], [3.52, 5.956, 11.227], [8.858, 8.914, 8.912], [5.643, 9.071, 8.695], [2.874, 8.486, 10.968], [2.117, 8.838, 8.512], [7.311, 4.863, 5.423], [4.976, 3.59, 5.371], [1.847, 2.175, 7.716], [2.095, 8.552, 6.913], [9.218, 7.432, 9.473], [10.362, 8.498, 13.253], [8.234, 0.817, 10.267], [9.296, 1.217, 6.254], [9.153, 6.249, 12.527], [3.088, 3.927, 9.585], [4.357, 10.012, 9.013], [9.771, 6.56, 8.238], [8.049, 6.51, 10.151], [6.4, 3.652, 8.204], [5.002, 7.804, 6.161], [8.697, 2.614, 5.677], [10.262, 7.748, 10.672], [8.28, 0.032, 5.704], [0.101, 0.09, 9.919], [8.441, 1.487, 13.124], [2.229, 3.764, 12.193], [9.162, 0.006, 9.204], [7.689, 0.861, 11.791], [1.332, 6.611, 12.314], [6.719, 10.214, 6.108], [3.318, 1.574, 5.85], [5.481, 2.404, 7.633], [0.708, 1.481, 12.109], [10.367, 9.063, 14.736], [8.514, 4.124, 6.235], [2.471, 0.529, 10.299], [6.064, 8.851, 5.484], [6.207, 3.475, 11.326], [6.701, 7.253, 12.271], [1.253, 4.799, 7.945], [2.812, 7.2, 11.978], [6.265, 2.444, 22.805], [9.356, 9.33, 20.331], [7.73, 2.441, 24.198], [10.025, 0.799, 17.407], [2.349, 6.2, 15.739], [1.012, 5.944, 22.808], [1.013, 9.448, 22.805], [1.015, 2.447, 22.815], [8.988, 9.457, 22.607], [3.776, 7.698, 24.564], [7.735, 7.855, 20.14], [10.387, 4.235, 20.946], [2.53, 7.538, 20.618], [6.582, 4.189, 24.627], [3.739, 9.458, 22.608], [3.633, 1.954, 17.522], [3.662, 9.744, 14.949], [3.775, 4.196, 24.574], [5.152, 7.692, 23.098], [7.735, 5.941, 24.196], [10.398, 5.475, 15.919], [1.338, 7.697, 24.617], [8.991, 2.445, 22.616], [5.146, 0.694, 23.097], [6.012, 6.643, 17.17], [1.019, 6.062, 18.393], [3.991, 9.821, 19.287], [10.396, 0.697, 23.1], [9.645, 3.311, 16.703], [0.934, 9.654, 17.456], [4.092, 9.25, 16.936], [6.588, 7.692, 24.623], [1.31, 6.081, 20.422], [5.982, 9.287, 19.961], [7.735, 9.446, 24.194], [3.619, 2.764, 20.572], [5.124, 0.666, 16.996], [5.355, 0.879, 20.969], [2.485, 5.944, 24.194], [6.262, 9.443, 22.808], [2.483, 2.445, 24.202], [9.022, 4.196, 24.571], [5.27, 3.903, 21.031], [1.331, 0.694, 24.626], [0.978, 9.696, 19.451], [8.865, 9.509, 15.183], [9.562, 2.685, 19.255], [2.513, 0.399, 16.868], [9.022, 0.693, 24.572], [10.205, 0.69, 21.014], [2.173, 2.391, 18.865], [6.803, 6.137, 20.607], [6.579, 0.694, 24.623], [7.635, 10.475, 20.082], [3.773, 0.697, 24.57], [1.334, 4.198, 24.629], [10.4, 7.697, 23.095], [0.773, 2.307, 20.404], [2.617, 9.54, 20.635], [10.399, 4.194, 23.103], [7.68, 4.18, 20.386], [8.989, 5.947, 22.611], [9.027, 7.698, 24.564], [3.742, 5.942, 22.611], [2.484, 9.449, 24.192], [3.74, 2.449, 22.616], [5.147, 4.19, 23.102], [5.385, 7.662, 21.022], [6.263, 5.94, 22.812], [6.586, 2.33, 20.168], [5.981, 5.784, 18.909], [2.307, 4.212, 20.702], [0.462, 3.337, 14.297], [10.367, 7.596, 20.969], [3.754, 3.335, 16.134], [9.945, 4.069, 15.308], [6.046, 4.802, 16.212], [2.376, 8.328, 17.391], [5.959, 2.869, 14.222], [3.649, 6.672, 14.84], [4.082, 8.992, 13.679], [8.481, 3.84, 14.58], [1.007, 6.458, 16.654], [6.66, 0.961, 17.102], [4.281, 5.249, 14.284], [1.502, 2.565, 13.267], [2.373, 1.101, 20.994], [9.04, 2.111, 17.623], [4.896, 2.535, 18.981], [7.794, 7.307, 16.635], [9.12, 3.879, 20.192], [4.619, 7.425, 15.933], [2.44, 0.24, 15.073], [7.716, 1.631, 15.916], [2.527, 1.607, 14.177], [8.457, 8.872, 16.797], [5.615, 8.403, 18.129], [4.984, 4.05, 15.161], [0.938, 10.175, 15.1], [7.656, 2.438, 14.413], [7.28, 1.959, 18.255], [7.329, 9.97, 17.21], [9.502, 8.889, 18.209], [0.131, 8.056, 16.068], [3.392, 7.57, 13.468]]}, "structure_after_r2SCAN": {"cell_angstrom": [10.5, 10.5, 30.0], "elements": "O O O O Si O Si O O O O O Si O O Si Si Si O Si Si O O O Si O Si O O Si O O O Si O O O O O Si Si O O Si O O O O O Si Si O O O O O O Si Si O Si O O O Si Si O O Si O O Si O Hf Hf O O O O O O O O O O O O Hf O O Hf Hf O O O Hf Hf O O Hf O Hf Hf O Hf Hf Hf Hf O O Hf O Hf O O O O O O O O O O Hf O O O O Hf Hf Hf Hf O O O O Hf O Hf O O Hf O O O O O Be O O O Be Be O V Be O V O V O O Be O Be O O V O V O V O O O O O", "tags": "010011110010000101000110111100010010000011101100100010111111000110101101212112222211122112221222111211121121112222121111211121222112122222212111111111111111111111111111111111111", "positions_angstrom": [[7.958, 3.794, 7.732], [6.27, 8.673, 10.114], [5.118, 6.359, 5.432], [9.864, 5.05, 6.181], [2.929, 9.597, 9.708], [0.84, 2.766, 9.85], [3.382, 4.433, 11.098], [7.536, 9.86, 12.132], [9.252, 0.925, 7.883], [0.346, 1.408, 5.75], [4.702, 3.776, 11.705], [6.62, 9.999, 7.746], [1.799, 3.466, 8.694], [5.679, 4.941, 7.52], [5.818, 0.955, 5.573], [10.461, 7.276, 12.144], [1.825, 1.175, 6.428], [6.355, 8.796, 11.743], [1.164, 7.209, 6.639], [4.845, 2.131, 6.123], [5.746, 4.946, 5.888], [6.397, 3.686, 9.762], [6.448, 1.954, 11.687], [1.703, 10.051, 6.433], [1.017, 1.29, 10.533], [5.06, 9.383, 12.404], [7.788, 6.167, 11.722], [7.212, 4.662, 11.944], [5.318, 7.782, 7.761], [0.31, 5.913, 7.213], [3.46, 8.271, 6.087], [3.591, 6.039, 11.154], [8.858, 8.914, 8.912], [5.643, 9.071, 8.695], [2.857, 8.548, 10.956], [2.117, 8.838, 8.512], [7.311, 4.863, 5.423], [4.976, 3.59, 5.371], [1.847, 2.175, 7.716], [2.095, 8.552, 6.913], [9.238, 7.439, 9.462], [10.5, 8.592, 13.084], [8.087, 0.827, 10.147], [9.296, 1.217, 6.254], [9.221, 6.301, 12.506], [3.099, 3.947, 9.56], [4.357, 10.012, 9.013], [9.771, 6.56, 8.238], [8.076, 6.531, 10.155], [6.4, 3.652, 8.204], [5.002, 7.804, 6.161], [8.697, 2.614, 5.677], [10.344, 7.72, 10.602], [8.28, 0.032, 5.704], [-0.004, 0.151, 10.032], [8.584, 1.625, 12.893], [2.235, 3.906, 12.13], [9.121, 0.014, 9.2], [7.688, 0.91, 11.712], [1.404, 6.606, 12.285], [6.719, 10.214, 6.108], [3.318, 1.574, 5.85], [5.481, 2.404, 7.633], [0.853, 1.535, 12.139], [10.586, 9.262, 14.518], [8.514, 4.124, 6.235], [2.432, 0.56, 10.21], [6.064, 8.851, 5.484], [6.221, 3.509, 11.325], [6.776, 7.306, 12.28], [1.253, 4.799, 7.945], [2.858, 7.253, 11.94], [6.386, 2.694, 22.552], [9.51, 9.596, 20.085], [7.85, 2.692, 23.945], [10.244, 1.126, 17.13], [2.625, 6.33, 15.696], [1.132, 6.194, 22.555], [1.133, 9.699, 22.552], [1.135, 2.697, 22.562], [9.108, 9.707, 22.354], [3.896, 7.948, 24.311], [7.906, 8.122, 19.932], [10.514, 4.498, 20.702], [2.671, 7.789, 20.392], [6.703, 4.44, 24.374], [3.86, 9.708, 22.356], [3.786, 2.209, 17.266], [3.852, 9.91, 14.798], [3.895, 4.446, 24.322], [5.272, 7.942, 22.846], [7.855, 6.191, 23.944], [10.64, 5.709, 15.665], [1.458, 7.947, 24.364], [9.111, 2.695, 22.363], [5.266, 0.944, 22.844], [6.234, 6.893, 16.971], [1.16, 6.295, 18.192], [4.14, 10.047, 19.058], [10.517, 0.947, 22.847], [9.647, 3.691, 16.598], [1.101, 9.902, 17.222], [4.272, 9.464, 16.78], [6.708, 7.942, 24.37], [1.46, 6.327, 20.232], [6.145, 9.548, 19.763], [7.855, 9.696, 23.941], [3.756, 3.001, 20.314], [5.276, 0.925, 16.762], [5.502, 1.125, 20.717], [2.605, 6.194, 23.941], [6.382, 9.694, 22.556], [2.603, 2.696, 23.949], [9.142, 4.446, 24.318], [5.395, 4.137, 20.78], [1.451, 0.944, 24.373], [1.123, 9.951, 19.203], [9.111, 9.8, 14.953], [9.654, 2.881, 19.086], [2.678, 0.624, 16.652], [9.142, 0.944, 24.319], [10.365, 0.932, 20.772], [2.323, 2.635, 18.622], [6.99, 6.407, 20.405], [6.7, 0.944, 24.37], [7.796, 10.732, 19.826], [3.893, 0.947, 24.318], [1.454, 4.448, 24.376], [10.52, 7.947, 22.842], [0.923, 2.561, 20.162], [2.75, 9.788, 20.4], [10.519, 4.444, 22.85], [7.816, 4.425, 20.17], [9.11, 6.197, 22.358], [9.147, 7.948, 24.311], [3.862, 6.192, 22.358], [2.604, 9.699, 23.939], [3.86, 2.699, 22.364], [5.267, 4.441, 22.849], [5.543, 7.902, 20.778], [6.384, 6.19, 22.559], [6.723, 2.598, 19.921], [6.189, 6.049, 18.706], [2.424, 4.43, 20.482], [0.69, 3.36, 14.377], [10.519, 7.844, 20.722], [3.957, 3.625, 15.921], [10.146, 4.279, 15.186], [6.294, 5.036, 16.046], [2.526, 8.554, 17.189], [6.181, 3.107, 14.062], [3.843, 6.845, 14.743], [4.168, 9.1, 13.559], [8.758, 4.021, 14.32], [1.221, 6.683, 16.474], [6.81, 1.202, 16.85], [4.557, 5.512, 14.095], [1.669, 2.661, 13.235], [2.511, 1.339, 20.752], [9.174, 2.366, 17.425], [5.035, 2.786, 18.724], [7.985, 7.565, 16.346], [9.247, 4.104, 19.982], [4.813, 7.644, 15.774], [2.664, 0.42, 14.909], [7.944, 1.88, 15.695], [2.842, 1.788, 14.033], [8.622, 9.139, 16.524], [5.841, 8.662, 17.931], [5.229, 4.304, 14.985], [1.175, 10.373, 14.807], [7.879, 2.652, 14.185], [7.411, 2.187, 18.005], [7.464, 10.219, 16.893], [9.632, 9.189, 17.953], [0.332, 8.278, 15.858], [3.433, 7.699, 13.404]]}, "run_times": ["melt and quench of 2 cells with the learned potential PET-MAD, 64 runs (177 atoms): 2,160 to 5,797 s each on 4 vCPUs (AMD EPYC, Intel Xeon).", "r²SCAN relaxation, 128 runs (177 atoms): 133 to 955 s each on 16 vCPUs (AMD EPYC, Intel Xeon).", "HSE06 single point, 4 runs (177 atoms): 702 to 1,275 s each on 16 vCPUs (AMD EPYC, Intel Xeon)."]}